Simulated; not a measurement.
{"series": "IrCl3* + SiH3* → IrCl2* + SiH3Cl*, on the clean faces of conductors", "what_changes": "the face", "about": "These values are gathered from the members' own records, and the series may have further members that aren't given here. A pair of members is compared in the methods that have both. The methods disagree on it if two put it in opposite orders, each by more than any stated margin, and it's otherwise too close to tell if one is within that margin. Signs are counted likewise. A percentage is null where the mean size is within the margin. Agreement between methods doesn't show that they're right.", "quantities": [{"quantity": "the reaction's energy, in eV", "methods_and_checks": ["Plane-wave PAW DFT. rev-vdW-DF2 made the structures and vibrations, from starts that learned potentials proposed, and r²SCAN+rVV10, optB88-vdW and RPBE are single points on those structures. optB88-vdW is close kin to rev-vdW-DF2, so their agreement shows little, and RPBE has no dispersion, so it binds large fragments too weakly. A star marks what is adsorbed. Each fragment is alone in its cell on a clean face, where a film that grows is crowded and rough. Energies are electronic, with no zero-point energy unless they say so. Against 9 binding energies of H, O and small molecules on Ru, Rh and Ir, derived from measurements, the mean absolute error was 0.33 eV (29% of the mean size) in rev-vdW-DF2, 0.49 (43%) in r²SCAN+rVV10, 0.33 (29%) in optB88-vdW and 0.29 (25%) in RPBE. In rev-vdW-DF2, all of them were too strong. RPBE's error is mostly that of NH₃ and two alkanes, which it binds too weakly or not at all. In rev-vdW-DF2, 7 differences between them of over 0.2 eV (0.61 on average) were 25% off, and 100% had the right sign. So rev-vdW-DF2 missed our pass mark (0.2 eV and 25%, with differences under 50% off and 85% right in sign). Trends between faces are barely tested. No measured case had a halogen, a precursor or a large ligand, or was on Mo or a compound. In all 26 whole reactions that were checked against tabulated enthalpies (of metal halides, carbonyls and RuO₄), all four methods put the way from the gaseous precursor to the film too far uphill, by a mean 1.6 to 1.9 eV a molecule (47% to 57% of the mean size). Their spread doesn't show this error, and how it's shared among the steps is unknown."], "members": [{"member": "Ir(111)", "note": "SiH3Cl* is taken as it lands from the gas, with no full bond from its Si to the slab. A form with one may be much lower, and may be the one in which it lands on another face. IrCl2* is 0.15 eV higher in rev-vdW-DF2 in the lowest pose found with no bond past the usual limit.", "rev-vdW-DF2": 0.59, "r²SCAN+rVV10": 0.71, "optB88-vdW": 0.52, "RPBE": 0.4}, {"member": "IrSi(011)", "note": "SiH3Cl* is taken as it lands from the gas, with no full bond from its Si to the slab. A form with one may be much lower, and may be the one in which it lands on another face. IrCl3* is 0.27 eV higher in rev-vdW-DF2 in the lowest pose found with no bond past the usual limit.", "rev-vdW-DF2": 0.68, "r²SCAN+rVV10": 0.91, "optB88-vdW": 0.59, "RPBE": 0.5}], "agreement": {"margin": 0.05, "all methods but RPBE": {"on_each_member's_sign": {"agree": 2, "disagree": 0}, "on_each_pair's_order": {"agree": 1, "disagree": 0}}, "all methods": {"on_each_member's_sign": {"agree": 2, "disagree": 0}, "on_each_pair's_order": {"agree": 1, "disagree": 0}}, "r²SCAN+rVV10 against rev-vdW-DF2": {"on_each_member's_sign": {"agree": 2, "disagree": 0}, "on_each_pair's_order": {"agree": 1, "disagree": 0}, "mean_difference": 0.175, "mean_absolute_difference_as_percent_of_the_mean_size": 27.6, "mean_absolute_difference_in_changes_between_members_as_percent_of_their_mean_size": 122.2}, "optB88-vdW against rev-vdW-DF2": {"on_each_member's_sign": {"agree": 2, "disagree": 0}, "on_each_pair's_order": {"agree": 1, "disagree": 0}, "mean_difference": -0.08, "mean_absolute_difference_as_percent_of_the_mean_size": 12.6, "mean_absolute_difference_in_changes_between_members_as_percent_of_their_mean_size": 22.2}, "RPBE against rev-vdW-DF2": {"on_each_member's_sign": {"agree": 2, "disagree": 0}, "on_each_pair's_order": {"agree": 1, "disagree": 0}, "mean_difference": -0.185, "mean_absolute_difference_as_percent_of_the_mean_size": 29.1, "mean_absolute_difference_in_changes_between_members_as_percent_of_their_mean_size": 11.1}}}]}